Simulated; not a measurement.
{"formula": "CrMn2Fe4", "space_group": "P1", "property": "orbital make-up of the electronic states", "method": {"name": "r²SCAN, with Löwdin's projections of the states", "program": "our DFT code", "known_error": "In our tests on 61 crystals, our DFT code and VASP agreed within 0.05 eV on a centre and 1 point on a share nine times in ten, but another choice of orbitals often changes a share by 10 to 60% of itself, and typically moves a centre by 0.1 eV, or by 0.3 for an early metal's d and 0.7 for a metal's p."}, "notes": ["Our DFT code projects the states on free atoms' orbitals, made orthogonal by Löwdin's method, and our own script averages over energy, so counts and shares are approximate.", "A shell's centre is the mean energy of the middle 80% of its filled states, over all its element's atoms, and its marks are the means around their 10% and 90% points. Its count includes its share of the bonds, so a formally empty shell has one too.", "Energies are from the Fermi level, and states are counted down to −12 eV, or −17 for Cr 3d. A shell may have gaps between its marks, so its centre is a mean and needn't be a level. Weight in a distant band can pull a mark far out, and the centre too.", "Densities of states are of both spins, and are converged to about 5%, except beside narrow peaks and in dips. Those at the Fermi level are averaged over about 0.1 eV, so beside a steep edge they take in its tail.", "The rest of the states lies in shells that aren't named, such as most elements' outer s, or in no orbital, as between the atoms. Most metals' empty p shells aren't projected on, so their neighbours' counts and shares take in part of that weight.", "The remaining notes are on the crystal's structure and ground state.", "r²SCAN puts the magnetic metals Cr, Fe and Co too low in energy beside many of their compounds, so one that has been made can seem unstable, most of all where that element is among its competing phases.", "r²SCAN can give a metal moments that are too large, or that the real one lacks, and can choose the wrong order."], "caution": "The crystal's structure or ground state is in some doubt; see the notes after the results.", "structure": {"cell": {"a": 4.898, "b": 5.816, "c": 7.104, "alpha": 65.94, "beta": 75.44, "gamma": 72.09}, "sites": [["Cr", "1a", 0, 0, 0], ["Cr", "1a", 0.2855, 0.6443, 0.5715], ["Mn", "1a", 0.1396, 0.5696, 0.2906], ["Mn", "1a", 0.6922, 0.364, 0.4232], ["Mn", "1a", 0.8534, -0.0767, 0.7142], ["Mn", "1a", 0.8628, 0.431, 0.7115], ["Fe", "1a", 0.1454, 0.0818, 0.2845], ["Fe", "1a", 0.2983, 0.127, 0.5745], ["Fe", "1a", 0.4206, 0.2157, 0.8579], ["Fe", "1a", 0.4211, 0.7088, 0.8648], ["Fe", "1a", 0.574, 0.7926, 0.134], ["Fe", "1a", 0.5699, 0.2903, 0.131], ["Fe", "1a", 0.7023, 0.8748, 0.4177], ["Fe", "1a", 0.9936, 0.4928, 1.0103]], "relaxed_in": "r²SCAN", "starting_structure": "a calculated one from the Alexandria database"}, "values": {"filled_shells": {"Cr 3d": {"electrons_per_atom": 5.0, "centre_eV": -2.96, "lower_mark_eV": -4.3, "upper_mark_eV": -1.3}, "Mn 3d": {"electrons_per_atom": 5.8, "centre_eV": -2.25, "lower_mark_eV": -4.2, "upper_mark_eV": -0.8}, "Fe 3d": {"electrons_per_atom": 6.8, "centre_eV": -2.43, "lower_mark_eV": -4.4, "upper_mark_eV": -0.7}}, "states_at_the_fermi_level_per_eV_per_atom": 0.54, "mean_states_per_eV_per_atom_in_ranges_from_the_fermi_level": {"−1.5 to 0 eV": 1.32, "−0.3 to 0 eV": 0.64, "0 to 0.3 eV": 0.58, "0 to 1.5 eV": 0.75}, "shares_at_the_fermi_level_percent": {"Fe 3d": 50, "Mn 3d": 22, "Cr 3d": 10, "the rest": 18}, "states_at_the_fermi_level_per_eV_per_atom_of_its_element": {"Cr 3d": 0.37, "Mn 3d": 0.41, "Fe 3d": 0.48}}, "ground_state": {"method": "r²SCAN", "program": "our DFT code", "energy_above_hull_meV_per_atom": 85, "magnetic_order": "ferrimagnetic"}, "notes_on_the_results": {"notes": ["Within 1.5 eV of the Fermi level the density of states, per eV and atom and averaged over about 0.1 eV, is highest (1.85) at −1.20 eV. Within 1.5 eV of the Fermi level it is lowest (0.54) at the Fermi level.", "The remaining notes are on the crystal's structure and ground state.", "The crystal's relaxation moved far from the starting structure."]}, "run_times": {"this_property": ["Our DFT code, r²SCAN single point with density of states (14 atoms, 336 k-points, 1,820-point k-mesh for the density of states, spin-polarised): 16 min on 16 vCPUs (Intel Xeon)."]}}